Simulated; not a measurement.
{"title": "Diffusion of Ni through HfN, by N vacancies", "series": ["Guests in HfN, on the N site", "Ni in conducting nitrides, on a non-metal's site"], "method": "Plane-wave PAW DFT in our DFT code, in a neutral periodic cell of the ideal crystal, of fixed size, at 0 K, with no zero-point energy or spin–orbit coupling. The learned potential PET-OMat-S 1.0 proposed starting structures, and gives none of the values. r²SCAN relaxed them with quicker settings: a 2×2×2 k-mesh, a smearing of 0.2 eV, coarser grids, larger cores for a host's late metals, and plane waves that fade out around 390 eV. r²SCAN's energies are single points at those structures, on a 6×6×6 mesh (interpolated from a coarser one) with that cutoff at 510 eV and a search for lower electronic and magnetic states, and are extrapolated from a smearing of 0.1 eV to none. PBEsol, RPBE and optB86b-vdW gave single points on the coarse mesh, with spin only where r²SCAN has moments and with those structures stretched to each one's own lattice, and take r²SCAN's correction for the mesh. HSE06 did likewise at r²SCAN's lattice, for r²SCAN's lowest form and highest saddle alone, though a hybrid on so coarse a mesh is unreliable in a conductor.", "search": "The potential found 5 forms and tried 53 paths between them. r²SCAN then made 7 relaxations, screened the saddles that could matter by single points, and made 3 climbing-image elastic bands, from bent starts. No saddle's vibrations were calculated. The search allows one vacancy, within 5.8 Å of the guest, and at most one host atom on a wrong site, so it leaves out clusters of vacancies. This is diffusion through the perfect lattice, while in a real film grain boundaries are often much faster.", "definitions": "The migration barrier is the highest saddle of the lowest path found on which the guest can travel without end, over the defect's lowest form. The pair has to travel as a whole, so the vacancy must also get round the guest, or leave it and come back. A binding energy is positive where the two attract. The activation energies are the highest saddle over the lone guest on its site, with and without the cost of making the vacancy, and hold at low temperature while few guests are paired. But where a vacancy costs less than the binding energy, most guests on these sites are paired in equilibrium, so the one with equilibrium vacancies counts from the pair, and equals the migration barrier. Clusters aren't allowed for. A guest that prefers another sort of site has to pay that difference too. A removed host atom goes to a reservoir at either of two limits. Each is where the host meets that pure element (hexagonal close-packed Hf; N₂ gas) or, if that comes first, where the other element's vacancies cost nothing. Each method has its own limits, which are named as in r²SCAN. These are outer bounds, which ignore antisites, the host's other compounds and any that the guest would form. A relaxation volume is by how much the defect would swell a free crystal, and directions are on the conventional cell's three axes.", "known_errors": "Against measurements, the main method's activation energies with equilibrium vacancies, taken at a pure element's chemical potential or midway between the two and not at these records' narrower limits, were 51% off on average (2.25 eV, and at worst 101% too high, for Mo in MoSi₂) for 10 cases in TiC, ZrC, NbC, NiAl, MoSi₂, TiSi₂, CoSi₂ and TiN, and 9 were too high. That misses our mark for the values. The other functionals erred alike. The cell's size and the search's limits explain a part. The rest, which wasn't tested, is probably that real samples are off stoichiometry, and diffuse by clusters of defects or along boundaries. So diffusion in a real film may be many decades faster. The barrier wasn't checked apart from the other terms. In tests, a final mesh 1.6 times as dense moved 9 barriers by 0.01 eV on average (0.4% of their size, and 0.03 eV at most), and 21 vacancies' formation energies by 0.03 eV on average (1.4% of their size, and 0.13 eV at most). Cells of twice the size moved 14 barriers by 0.09 eV on average (3.0% of their size, and 0.39 eV at most), and 12 vacancies' formation energies by 0.07 eV on average (2.3% of their size, and 0.29 eV at most). VASP in our DFT code's place moved 7 barriers by 0.01 eV on average (0.3% of their size, and 0.02 eV at most), and 4 vacancies' formation energies by 0.01 eV on average (0.3% of their size, and 0.02 eV at most). The search can miss a lower path or form. Of 53 routes that a test searched again, twice as hard and with other potentials, 4 ended with a saddle or a resting form over 0.1 eV lower, and 2 with one that much higher, by up to 23% of the barrier. Binding energies are less sure in proportion. The denser mesh moved 7 of them by 0.03 eV on average (9% of their size, and 0.06 eV at most), and the larger cells moved 10 by 0.04 eV (10%, and 0.14 eV at most).", "host": {"name": "HfN", "structure": "rock salt", "space_group": "Fm-3m (225)", "r²SCAN lattice constants, Å": [4.526, 4.526, 4.526], "r²SCAN bulk modulus, GPa": 282, "supercell": "128 sites, at least 12.8 Å from their images", "formation energy, eV per atom": {"r²SCAN": -1.88, "PBEsol": -1.88, "RPBE": -1.46, "optB86b-vdW": -1.88}, "r²SCAN mean Bader charges, e": {"Hf": 2.02, "N": -2.02}, "r²SCAN chemical potentials, in eV from the pure elements'": {"Hf-rich (where N vacancies cost nothing)": {"Hf": -0.43, "N": -3.33}, "N-rich (where Hf vacancies cost nothing)": {"Hf": -1.31, "N": -2.44}}}, "values": {"migration barrier, eV": {"r²SCAN": 3.29, "PBEsol": 3.07, "RPBE": 3.06, "optB86b-vdW": 3.14, "HSE06": 3.23}, "vacancy's formation energy, eV": {"against pure N": {"r²SCAN": 3.33, "PBEsol": 3.4, "RPBE": 2.54, "optB86b-vdW": 3.44}, "Hf-rich (where N vacancies cost nothing)": {"r²SCAN": 0.0, "PBEsol": 0.0, "RPBE": 0.0, "optB86b-vdW": 0.0}, "N-rich (where Hf vacancies cost nothing)": {"r²SCAN": 0.89, "PBEsol": 1.9, "RPBE": 0.77, "optB86b-vdW": 1.66}}, "activation energy with equilibrium vacancies, eV": {"Hf-rich (where N vacancies cost nothing)": {"r²SCAN": 3.29, "PBEsol": 3.07, "RPBE": 3.06, "optB86b-vdW": 3.14}, "N-rich (where Hf vacancies cost nothing)": {"r²SCAN": 4.09, "PBEsol": 4.85, "RPBE": 3.73, "optB86b-vdW": 4.69}}, "binding energy of the lowest pair, eV": {"r²SCAN": 0.09, "PBEsol": 0.11, "RPBE": 0.1, "optB86b-vdW": 0.12}, "activation energy at a fixed concentration of vacancies, eV": {"r²SCAN": 3.21, "PBEsol": 2.96, "RPBE": 2.96, "optB86b-vdW": 3.03}, "r²SCAN binding energy of a pair 5.54 Å apart, eV": 0.04, "the path's highest hop that moves the guest": {"in which": "the guest moves 3.06 Å", "its top over the lowest pair, eV": {"r²SCAN": 3.29, "PBEsol": 3.07, "RPBE": 3.06, "optB86b-vdW": 3.14, "HSE06": 3.23}}, "directions": "That barrier is for travel in all three dimensions.", "agreement": "r²SCAN, PBEsol, RPBE and optB86b-vdW put the migration barrier from 3.06 to 3.29 eV, a spread of 7% of r²SCAN's value."}, "rates": {"about": "Each is log₁₀ of a rate in s⁻¹, as ν exp(−E/kT) with that functional's energy. ν is 5.3 THz, the frequency in a sine-shaped well of the limiting hop's r²SCAN height, length and mass. That leaves out the entropy and the number of equivalent hops, which can add two or more decades, and an error of 0.1 eV is 0.75 decades at 400 °C.", "one pair's passages over the highest saddle": {"100 °C": {"r²SCAN": -31.8, "PBEsol": -28.8, "RPBE": -28.6, "optB86b-vdW": -29.7}, "400 °C": {"r²SCAN": -11.9, "PBEsol": -10.3, "RPBE": -10.2, "optB86b-vdW": -10.8}, "800 °C": {"r²SCAN": -2.7, "PBEsol": -1.7, "RPBE": -1.7, "optB86b-vdW": -2.0}}}, "the lowest form, in r²SCAN": {"form": "The guest is on a site of N, 0.02 Å from its centre. Empty site: N (4.5 Å from the guest).", "guest's nearest atoms' distances, Å": {"Hf": [2.35, 2.35, 2.35, 2.35, 2.35, 2.37]}, "guest's Bader charge, e": -1.99, "guest's Bader volume, Å³": 16.5, "guest's moment, μB": 0.0, "relaxation volume, Å³": 9.7, "atoms around the guest (x y z from it, Å)": "Hf -0.02 0.00 -2.35; Hf -0.02 -2.35 0.00; Hf -0.02 0.00 2.35; Hf -0.02 2.35 0.00; Hf 2.35 0.00 0.00; Hf -2.37 0.00 0.00; N 2.27 0.00 -2.30; N 2.27 -2.30 0.00; N 2.26 2.31 0.00; N 2.26 0.00 2.31; N -0.01 -2.29 -2.29; N -0.01 2.30 -2.29; N -0.01 -2.29 2.30; N -0.01 2.30 2.30; N -2.31 -2.30 0.00; N -2.31 0.00 -2.30; N -2.31 0.00 2.30; N -2.31 2.30 0.00"}, "the highest saddle, in r²SCAN": {"on a hop in which": "the guest moves 3.06 Å", "guest's nearest atoms' distances, Å": {"Hf": [2.16, 2.17, 2.42, 2.43], "N": [2.28, 2.29]}, "guest's Bader charge, e": -1.02, "guest's Bader volume, Å³": 15.2, "guest's moment, μB": 0.0, "relaxation volume, Å³": 12.3, "atoms around the guest (x y z from it, Å)": "Hf -0.79 -1.42 1.43; Hf -0.78 1.43 -1.42; N 1.61 -1.14 1.15; N 1.61 1.16 -1.15; Hf 1.74 -1.19 -1.19; Hf 1.72 1.21 1.20; Hf -2.80 -1.11 -1.11; Hf -2.81 1.12 1.12; N -2.95 -1.15 1.17; N -2.95 1.17 -1.16"}, "path": {"about": "Energies here are r²SCAN's with the quicker settings, over form A, which is the lowest with the final ones. These hops can be repeated without end, and each round advances the guest by 1.6 Å along [1 0 -1] on average.", "forms": {"A": {"energy, eV": 0.0, "form": "The guest is on a site of N, 0.02 Å from its centre. Empty site: N (4.5 Å from the guest)."}, "B": {"energy, eV": 0.08, "form": "The guest is on a site of N, 0.07 Å from its centre. Empty site: N (3.1 Å from the guest)."}, "C": {"energy, eV": 2.44, "form": "The guest is on a site of N, 0.03 Å from its centre. Empty or shared sites: N (3.2 Å from the guest), N (3.2 Å from the guest). An atom of N lies off the sites, 1.87 Å from the guest."}}, "hops": [{"from": "B", "to": "C", "in which": "an atom of N moves 1.98 Å", "top, eV": 3.02}, {"from": "C", "to": "B", "in which": "an atom of N moves 1.98 Å", "top, eV": 3.02}, {"from": "B", "to": "B", "in which": "the guest moves 3.06 Å", "top, eV": 3.31}]}, "run_times": ["r²SCAN relaxation of the perfect supercell, in our DFT code (128 atoms): 129 s on 16 vCPUs (AMD EPYC).", "r²SCAN single points at the full cutoff, on the fine mesh with a search for lower electronic states, and on the coarse mesh, in our DFT code, 5 runs (127 to 128 atoms): 49 to 65 s each on one H100.", "single points in PBEsol, RPBE, optB86b-vdW, in our DFT code, 4 runs (127 to 128 atoms): 206 to 1,968 s each on 8 vCPUs (AMD EPYC).", "relaxations of a reference crystal or molecule in each functional, in our DFT code, 8 runs (1 to 2 atoms): 7 to 22 s each on 8 vCPUs (AMD EPYC).", "a search for forms and paths with the learned potential PET-OMat-S 1.0, which only proposes structures (127 atoms): 1,109 s on 8 vCPUs (AMD EPYC).", "a stretch of the search for the lowest path, which is many r²SCAN relaxations and elastic bands, in our DFT code, 2 runs (127 atoms): 4 to 3,966 s each on 16 vCPUs (AMD EPYC).", "r²SCAN single points at the full cutoff, on the fine mesh with a search for lower electronic states, and on the coarse mesh, in our DFT code, 2 runs (127 atoms): 781 to 2,300 s each on 32 vCPUs (AMD EPYC, Intel Xeon).", "single points in HSE06, in our DFT code (127 atoms): 102 s on one H200.", "a search for single sites' forms with the learned potential PET-OMat-S 1.0, which only proposes structures, 2 runs (127 to 128 atoms): 66 to 258 s each on 4 vCPUs (AMD EPYC, Intel Xeon).", "r²SCAN relaxations of one site, in our DFT code, 2 runs (127 to 128 atoms): 124 to 496 s each on 8 vCPUs (AMD EPYC)."]}